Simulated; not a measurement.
{"formula": "Si", "space_group": "Fd-3m", "property": "band gap under pressure", "method": {"name": "r²SCAN, from cells of slightly less and more volume with the shape and atoms relaxed, at 0 K", "program": "dft", "known_error": "In our tests of r²SCAN on nine mostly stiff crystals without moments, the gap's dE/d ln V was on average 1.0 eV from the measured one and its dE/dP 7 meV per GPa, though a soft crystal's error per GPa can be many times that."}, "notes": ["The remaining notes are on the crystal's structure and ground state.", "A crystal with this formula and space group has been made, but this one began from another, predicted structure, and needn't have the same arrangement of atoms.", "The gap in r²SCAN is typically 20 to 30% too narrow, by our tests."], "caution": "Some of these results are doubtful; see the notes after them.", "structure": {"origin_choice": 2, "cell": {"a": 14.684}, "sites": [["Si", "8a", 0.125, 0.125, 0.125], ["Si", "32e", 0.217, 0.217, 0.217], ["Si", "96g", 0.0675, 0.0675, 0.3705]], "relaxed_in": "r²SCAN", "starting_structure": "a calculated one from the Open Quantum Materials Database"}, "values": {"gap_slope_with_pressure_meV_per_GPa": -24.7, "gap_slope_with_log_volume_eV": 2.05, "least_direct_gap_slope_with_log_volume_eV": 0.91, "hydrostatic_bulk_modulus_GPa": 82.7}, "measured": ["Measured on Si (diamond, Fd-3m): bulk modulus 99 GPa.", "Measured on Si (diamond, Fd-3m): bulk modulus 97.83 GPa (single crystal, from stiffness constants).", "Measured on Si (diamond, Fd-3m): bulk modulus 97.9 GPa (isothermal).", "Measured on Si (diamond, Fd-3m): pressure slope of the gap -15 meV/GPa.", "Measured on Si (diamond, Fd-3m): pressure slope of the gap -14.1 meV/GPa (300 K).", "Measured on Si (diamond, Fd-3m): pressure slope of the gap -14 meV/GPa (290 K)."], "ground_state": {"method": "r²SCAN", "program": "dft", "energy_above_hull_meV_per_atom": 82, "band_gap_eV": 1.5, "magnetic_order": "none"}, "notes_on_the_results": {"notes": ["With 2% less and more volume (steps of 0.02 in ln V), and the shape and atoms relaxed, the pressure changes by +1.72 and −1.58 GPa, which is a bulk modulus of 82.7 GPa.", "The r²SCAN gap changes by −42 meV when squeezed and by +40 meV when stretched, so dE/d ln V is 2.05 eV and dE/dP is −24.7 meV per GPa.", "The least direct gap changes by −21 meV when squeezed and by +16 meV when stretched, so its dE/d ln V is 0.91 eV and its dE/dP is −11.0 meV per GPa.", "A slope of under 1 eV in the volume is within the method's error, so even its sign is unsure.", "The remaining notes are on the crystal's structure and ground state.", "Another structure of this formula, a measured one (COD 4104917) in space group Fd-3m too but with its atoms arranged differently, lies 82 meV per atom below the crystal."]}, "run_times": {"this_property": ["r²SCAN relaxation in a fixed cell, 3 runs (34 atoms, 4×4×4 k-mesh): from 8 s (1 step) to 12 s (3 steps) on 16 vCPUs (AMD EPYC), summing to 32 s.", "r²SCAN single point with band energies, 3 runs (34 atoms, 16 k-points, bands at 16 k-points): 11 to 13 s each on 16 vCPUs (AMD EPYC), summing to 36 s.", "Together these used 18 vCPU-minutes."]}}